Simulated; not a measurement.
{"formula": "BeMnSi2O6", "space_group": "C2/c", "property": "band gap", "method": {"name": "HSE06, without phonons or spin–orbit coupling", "program": "dft"}, "notes": ["Whether the gap is direct is judged in the zone of the magnetic cell, which is twice as large as the crystal's primitive cell and folds its bands.", "Excitations within a partly filled d shell can absorb light far below this gap.", "The remaining notes are on the crystal's structure and ground state.", "r²SCAN+U can choose the wrong magnetic order, or give one to a crystal that really has none."], "structure": {"cell": {"a": 9.617, "b": 9.355, "c": 5.253, "beta": 113.98}, "sites": [["Be", "4e", 0, 0.2004, 0.25], ["Mn", "4e", 0, 0.8763, 0.25], ["Si", "8f", 0.1942, 0.4143, 0.6792], ["O", "8f", 0.0998, 0.2704, 0.5529], ["O", "8f", 0.1197, 0.0965, 0.1821], ["O", "8f", 0.1523, 0.4656, 0.9362]], "relaxed_in": "r²SCAN+U (U = 1.7 eV on Mn)", "starting_structure": "a calculated one from the Alexandria database"}, "values": {"band_gap_eV": 5.08, "gap_type": "direct", "least_direct_gap_eV": 5.08, "sizes_of_the_largest_moments_within_atomic_spheres_μB": {"Mn": 4.21}}, "ground_state": {"method": "r²SCAN+U", "program": "dft", "energy_above_hull_meV_per_atom": 18, "band_gap_eV": 4.04, "magnetic_order": "antiferromagnetic"}, "notes_on_the_results": {"on_the_method": {"known_error": "We have no test on such salts of divalent manganese, and in our tests on ten ionic halides without moments, to which it gave 4 to 6 eV, HSE06 was 1.1 to 2.6 eV narrower than the measured band gap."}}, "run_times": {"this_property": ["HSE06 single point with band energies (40 atoms, 12 k-points, bands at 6 k-points, spin-polarised): 85 s on 16 vCPUs (Intel Xeon)."]}}